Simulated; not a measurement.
{"formula": "Y2RuAu", "space_group": "P4/mmm", "property": "electric field gradients and quadrupole couplings", "method": {"name": "r²SCAN", "program": "dft", "known_error": "These runs use's own PAW data, which differ from the ground state's."}, "notes": ["The gradients are for atoms at rest. Vzz is the tensor's principal value of largest size. A coupling is the size of eQVzz/h, for the isotope's tabulated quadrupole moment Q (Stone, IAEA, INDC(NDS)-0833, 2021).", "Spin–orbit coupling is left out, which can move the gradients at and beside Au. In our tests it moved some heavy elements' by next to nothing, and Bi's in Bi₂Se₃ by over half."], "caution": "Some of these results are doubtful; see the notes after them.", "values": {"sites": {"Y": {"Vzz_1e21_V_per_m2": -0.04}, "Ru": {"Vzz_1e21_V_per_m2": 5.14, "asymmetry": 0.0, "isotope": "101Ru", "quadrupole_coupling_size_MHz": 57.2, "highest_NQR_line_MHz": 17.2}, "Au": {"Vzz_1e21_V_per_m2": -8.12, "asymmetry": 0.0, "Vzz_axis": "along c", "isotope": "197Au", "quadrupole_coupling_size_MHz": 107, "highest_NQR_line_MHz": 53.7}}}, "structure": {"cell": {"a": 3.452, "c": 7.148}, "sites": [["Y", "2g", 0, 0, 0.2324], ["Ru", "1c", 0.5, 0.5, 0], ["Au", "1d", 0.5, 0.5, 0.5]], "relaxed_in": "r²SCAN", "starting_structure": "a calculated one from the Alexandria database"}, "ground_state": {"method": "r²SCAN", "program": "dft", "energy_above_hull_meV_per_atom": 0, "magnetic_order": "none"}, "notes_on_the_results": {"notes": ["By Löwdin's projections in the DFT code, Au's d orbitals hold 9.62 electrons, and dxy + dx²−y² − (dxz + dyz)/2 − dz² is +0.01, with z along the axis of Vzz. These counts move charge from anions to cations, so they compare only between sites with like neighbours, and to about 0.03 electron. A positive imbalance makes Vzz more positive, but uneven p orbitals, which aren't counted, often outweigh it.", "The gradient at Au is less sure than the known error says. Those of linear gold(I) were 11 to 38% too small, and those of square-planar gold(III) up to 1.9 mm/s off, most of all where the measured one is near zero.", "At Y and Ru, a coarser mesh of k-points may change the gradient by up to a quarter, or by 0.04 × 10²¹ V/m² where it is small.", "At Y the asymmetry comes out as 0.00. Only Vzz is given as a value, and it shows only that the gradient is near zero, since in a metal so small a one may be mostly the k-mesh's noise."]}, "run_times": {"this_property": ["r²SCAN single point with electric field gradients (4 atoms, 11,264 k-points): 3.0 min on 4 vCPUs (Intel Xeon).", "r²SCAN single point with electric field gradients on a coarser k-mesh as a check (4 atoms, 4,624 k-points): 61 s on 4 vCPUs (Intel Xeon).", "r²SCAN single point (4 atoms, 2,400 k-points): 20 s on 4 vCPUs (AMD EPYC).", "Together these used 17 vCPU-minutes."]}}